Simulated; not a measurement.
{"formula": "LaNiRhGaP", "space_group": "P4/nmm", "property": "electric field gradients and quadrupole couplings", "method": {"name": "r²SCAN", "program": "our DFT code", "known_error": "In our tests on 74 crystals, 83 quadrupole couplings of various elements lay typically 10% from the measured ones, and within 25% four times in five, though small ones can be far off."}, "notes": ["The gradients are for atoms at rest. Vzz is the tensor's principal value of largest size. A coupling is the size of eQVzz/h, for the isotope's tabulated quadrupole moment Q (Stone, IAEA, INDC(NDS)-0833, 2021).", "The gradient at Ni is less sure than the known error says. In our repeats of gradients over 0.3 × 10²¹ V/m² that passed our other checks, our DFT code's and VASP's sizes differed by over a quarter at 17 of 48 sites of Ni and 12 of 44 of Ir, against 4% of all others."], "caution": "Some of these results are doubtful; see the notes after them.", "values": {"sites": {"La": {"Vzz_1e21_V_per_m2": 3.63, "asymmetry": 0.0, "isotope": "139La", "quadrupole_coupling_size_MHz": 18.1, "highest_NQR_line_MHz": 3.87}, "Ni": {"Vzz_1e21_V_per_m2": 0.44, "asymmetry": 0.0, "isotope": "61Ni", "quadrupole_coupling_size_MHz": 1.71, "highest_NQR_line_MHz": 0.855}, "Rh": {"Vzz_1e21_V_per_m2": -3.13, "asymmetry": 0.0}, "Ga": {"Vzz_1e21_V_per_m2": -3.88, "asymmetry": 0.0, "Vzz_axis": "along c", "isotope": "69Ga", "quadrupole_coupling_size_MHz": 16.0, "highest_NQR_line_MHz": 8.02}, "P": {"Vzz_1e21_V_per_m2": -1.45, "asymmetry": 0.0}}}, "structure": {"origin_choice": 2, "cell": {"a": 4.086, "c": 10.003}, "sites": [["La", "2c", 0.25, 0.25, 0.2519], ["Ni", "2c", 0.25, 0.25, 0.6417], ["Rh", "2a", 0.75, 0.25, 0], ["Ga", "2b", 0.75, 0.25, 0.5], ["P", "2c", 0.25, 0.25, 0.8632]], "relaxed_in": "r²SCAN", "starting_structure": "a calculated one from the Open Quantum Materials Database"}, "ground_state": {"method": "r²SCAN", "program": "our DFT code", "energy_above_hull_meV_per_atom": 69, "magnetic_order": "none"}, "notes_on_the_results": {"notes": ["By Löwdin's projections, Ga's p orbital along the axis of Vzz holds 0.87 electrons, and the two across it 0.76 each on average. These counts move charge from anions to cations, so they compare only between sites with like neighbours, and to about 0.03 electron. In our tests an imbalance of under 0.2 electron followed the gradient poorly.", "At La, Ni, Rh and P, a coarser mesh of k-points may change the gradient by up to a quarter, or by 0.04 × 10²¹ V/m² where it is small."]}, "run_times": {"this_property": ["Our DFT code, r²SCAN single point with electric field gradients (10 atoms, 2,312 k-points): 19 s on 16 vCPUs (AMD EPYC).", "Our DFT code, r²SCAN single point with electric field gradients (10 atoms, 1,152 k-points): 34 s on 4 vCPUs (AMD EPYC).", "Our DFT code, r²SCAN single point (10 atoms, 576 k-points): 29 s on 4 vCPUs (AMD EPYC).", "Together these used 9.3 vCPU-minutes."]}}